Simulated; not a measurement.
{"formula": "PdZr6N4", "space_group": "Cmcm", "property": "electric field gradients and quadrupole couplings", "method": {"name": "r²SCAN", "program": "dft", "known_error": "In our tests on 74 crystals, 83 quadrupole couplings of various elements lay typically 10% from the measured ones, and within 25% four times in five, though small ones can be far off."}, "notes": ["The gradients are for atoms at rest. Vzz is the tensor's principal value of largest size. A coupling is the size of eQVzz/h, for the isotope's tabulated quadrupole moment Q (Stone, IAEA, INDC(NDS)-0833, 2021). A site's number counts its element's sites in the structure's order."], "caution": "Some of these results are doubtful; see the notes after them.", "values": {"sites": {"Pd": {"Vzz_1e21_V_per_m2": null}, "Zr1": {"Vzz_1e21_V_per_m2": -2.92, "asymmetry": 0.2, "isotope": "91Zr", "quadrupole_coupling_size_MHz": 12.4, "highest_NQR_line_MHz": 3.7}, "Zr2": {"Vzz_1e21_V_per_m2": 2.04, "asymmetry": 0.47, "isotope": "91Zr", "quadrupole_coupling_size_MHz": 8.7, "highest_NQR_line_MHz": 2.51}, "Zr3": {"Vzz_1e21_V_per_m2": -1.83, "asymmetry": 0.0, "isotope": "91Zr", "quadrupole_coupling_size_MHz": 7.79, "highest_NQR_line_MHz": 2.34}, "Zr4": {"Vzz_1e21_V_per_m2": -1.2, "asymmetry": 0.36, "isotope": "91Zr", "quadrupole_coupling_size_MHz": 5.12, "highest_NQR_line_MHz": 1.5}, "N1": {"Vzz_1e21_V_per_m2": -0.21, "asymmetry": 0.06, "Vzz_axis": "at 47° to its shortest bond (to Zr)", "isotope": "14N", "quadrupole_coupling_size_MHz": 0.102, "highest_NQR_line_MHz": 0.078}, "N2": {"Vzz_1e21_V_per_m2": -0.93, "asymmetry": 0.25, "Vzz_axis": "towards a neighbouring Zr", "isotope": "14N", "quadrupole_coupling_size_MHz": 0.459, "highest_NQR_line_MHz": 0.372}}}, "structure": {"cell": {"a": 3.3, "b": 11.083, "c": 17.285}, "sites": [["Pd", "4c", 0, 0.1584, 0.25], ["Zr", "4a", 0, 0, 0], ["Zr", "4c", 0, 0.8495, 0.25], ["Zr", "8f", 0, 0.2766, 0.0786], ["Zr", "8f", 0, 0.4628, 0.6498], ["N", "8f", 0, 0.0947, 0.6204], ["N", "8f", 0, 0.3628, 0.5389]], "relaxed_in": "r²SCAN", "starting_structure": "a calculated one from the Alexandria database"}, "ground_state": {"method": "r²SCAN", "program": "dft", "energy_above_hull_meV_per_atom": 21, "magnetic_order": "none"}, "notes_on_the_results": {"notes": ["In 10²¹ V/m², Vzz comes out as +12.0 (asymmetry 0.52) at Pd. That isn't given as a value, since it's what is left of large parts that cancel, on which our codes have disagreed.", "At N1, a coarser mesh of k-points changes the gradient by 6%.", "By Löwdin's projections, N1's p orbital along the axis of Vzz holds 1.41 electrons, and the two across it 1.41 each on average; N2's p orbital along the axis of Vzz holds 1.41 electrons, and the two across it 1.41 each on average. These counts move charge from anions to cations, so they compare only between sites with like neighbours, and to about 0.03 electron. In our tests an imbalance of under 0.2 electron followed the gradient poorly.", "At Zr1, Zr2, Zr3 and Zr4, a coarser mesh of k-points may change the gradient by up to a quarter, or by 0.04 × 10²¹ V/m² where it is small."]}, "run_times": {"this_property": ["r²SCAN single point with electric field gradients, 2 runs (22 atoms): 19 s (588 k-points) and 23 s (300 k-points) on 16 vCPUs.", "r²SCAN single point (22 atoms, 300 k-points): 21 s on 16 vCPUs (AMD EPYC).", "Together these used 17 vCPU-minutes."]}}